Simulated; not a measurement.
{"formula": "C12H9BBr6MoN4O2", "space_group": "P-1", "property": "orbital make-up of the electronic states", "method": {"name": "r²SCAN+rVV10, with Löwdin's projections of the states", "program": "our DFT code", "known_error": "In our tests on 61 crystals, our DFT code and VASP agreed within 0.05 eV on a centre and 1 point on a share nine times in ten, but another choice of orbitals often changes a share by 10 to 60% of itself, and typically moves a centre by 0.1 eV, or by 0.3 for an early metal's d and 0.7 for a metal's p."}, "notes": ["Our DFT code projects the states on free atoms' orbitals, made orthogonal by Löwdin's method, and our own script averages over energy, so counts and shares are approximate.", "A shell's centre is the mean energy of the middle 80% of its filled states, over all its element's atoms, and its marks are the means around their 10% and 90% points. Its count includes its share of the bonds, so a formally empty shell has one too.", "Energies are from the valence-band top, and states are counted down to −12 eV. A shell may have gaps between its marks, so its centre is a mean and needn't be a level. Weight in a distant band can pull a mark far out, and the centre too.", "The shares of the highest filled and the lowest empty state are means over any states that are degenerate with them. Those within 0.3 eV can differ, since a flatter band nearby can outweigh that state.", "The rest of the states lies in shells that aren't named, such as most elements' outer s, or in no orbital, as between the atoms. Most metals' empty p shells aren't projected on, so their neighbours' counts and shares take in part of that weight.", "These states are calculated without spin–orbit coupling, which would split Br 4p.", "The remaining notes are on the crystal's structure and ground state.", "In a crystal of molecules, the gap in r²SCAN+rVV10 was typically 35 to 45% narrower than by G₀W₀ in our tests."], "caution": "Some of these results are doubtful; see the notes after them.", "values": {"filled_shells": {"Mo 4d": {"electrons_per_atom": 4.9, "centre_eV": -2.03, "lower_mark_eV": -6.9, "upper_mark_eV": 0.0}, "B 2p": {"electrons_per_atom": 2.1, "centre_eV": -4.7, "lower_mark_eV": -8.4, "upper_mark_eV": -3.1}, "C 2p": {"electrons_per_atom": 2.5, "centre_eV": -5.34, "lower_mark_eV": -9.2, "upper_mark_eV": -1.6}, "O 2p": {"electrons_per_atom": 4.5, "centre_eV": -5.91, "lower_mark_eV": -8.8, "upper_mark_eV": -2.4}, "N 2p": {"electrons_per_atom": 3.3, "centre_eV": -6.05, "lower_mark_eV": -10.7, "upper_mark_eV": -1.6}, "H 1s": {"electrons_per_atom": 0.7, "centre_eV": -5.13, "lower_mark_eV": -8.3, "upper_mark_eV": -2.9}, "Br 4p": {"electrons_per_atom": 4.9, "centre_eV": -3.34, "lower_mark_eV": -6.6, "upper_mark_eV": -1.6}}, "shares_within_0.3_eV_of_the_valence_band_top_percent": {"Mo 4d": 59, "C 2p": 16, "O 2p": 16, "H 1s": 3, "Br 4p": 2, "N 2p": 2, "the rest": 2}, "shares_within_0.3_eV_of_the_conduction_band_bottom_percent": {"C 2p": 44, "Mo 4d": 24, "N 2p": 11, "O 2p": 4, "Br 4p": 4, "B 2p": 3, "H 1s": 1, "the rest": 10}, "shares_of_the_highest_filled_state_percent": {"Mo 4d": 58, "C 2p": 16, "O 2p": 15, "H 1s": 3, "Br 4p": 3, "N 2p": 2, "the rest": 2}, "shares_of_the_lowest_empty_state_percent": {"C 2p": 43, "Mo 4d": 23, "N 2p": 12, "Br 4p": 4, "O 2p": 3, "B 2p": 3, "H 1s": 1, "the rest": 10}}, "structure": {"cell": {"a": 8.38, "b": 10.074, "c": 12.845, "alpha": 90.88, "beta": 87.44, "gamma": 70.75}, "sites": [["Mo", "2i", 0.231, 0.3408, 0.2302], ["B", "2i", 0.2113, 0.0659, 0.216], ["C", "2i", 0.0274, 0.5542, 0.6965], ["C", "2i", 0.0385, 0.5193, 0.8035], ["C", "2i", 0.0747, 0.5065, 0.3582], ["C", "2i", 0.113, 0.6492, 0.6474], ["C", "2i", 0.2263, 0.9977, 0.4161], ["C", "2i", 0.2285, 0.4415, 0.1018], ["C", "2i", 0.2721, 0.0574, 0.5031], ["C", "2i", 0.2999, 0.1783, 0.4661], ["C", "2i", 0.3405, 0.0249, 0.8928], ["C", "2i", 0.3634, 0.4545, 0.2719], ["C", "2i", 0.4063, 0.8786, 0.8788], ["C", "2i", 0.4745, 0.071, 0.862], ["O", "2i", 0.2278, 0.5072, 0.0284], ["O", "2i", 0.4454, 0.5219, 0.2964], ["N", "2i", 0.2262, 0.0795, 0.3346], ["N", "2i", 0.2716, 0.1917, 0.3649], ["N", "2i", 0.3906, 0.0415, 0.1658], ["N", "2i", 0.4324, 0.1607, 0.1575], ["H", "2i", 0.0508, 0.697, 0.5781], ["H", "2i", 0.0482, 0.4134, 0.8249], ["H", "2i", 0.076, 0.6098, 0.3365], ["H", "2i", 0.1039, 0.4785, 0.4379], ["H", "2i", 0.1014, 0.5706, 0.8545], ["H", "2i", 0.1249, 0.1843, 0.1867], ["H", "2i", 0.1497, 0.9797, 0.1915], ["H", "2i", 0.118, 0.7324, 0.7012], ["H", "2i", 0.2439, 0.5875, 0.6239], ["Br", "2i", 0.1221, 0.1332, 0.9374], ["Br", "2i", 0.1728, 0.8343, 0.4053], ["Br", "2i", 0.2891, 0.9941, 0.6383], ["Br", "2i", 0.2993, 0.7476, 0.9055], ["Br", "2i", 0.3774, 0.3013, 0.5412], ["Br", "2i", 0.4759, 0.2526, 0.8478]], "relaxed_in": "r²SCAN+rVV10", "starting_structure": "a measured one from the Crystallography Open Database"}, "ground_state": {"method": "r²SCAN+rVV10", "program": "our DFT code", "energy_above_hull_meV_per_atom": 492, "magnetic_order": "none"}, "notes_on_the_results": {"notes": ["What a shell has below the lowest energy that is counted, as in the 2s bands of N, O and F, is left out, so its count can be short. That limit may run through a band here, so the marks and centres of N 2p may depend on it.", "The remaining notes are on the crystal's structure and ground state.", "Its volume ends 7% smaller than in the measured structure from which it began. The calculation leaves out thermal and zero-point expansion."]}, "run_times": {"this_property": ["Our DFT code, r²SCAN+rVV10 single point with density of states (70 atoms, 36 k-points, 210-point k-mesh for the density of states): 9.3 min on 16 vCPUs (Intel Xeon)."]}}